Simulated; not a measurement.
{"formula": "WMoMn2P4", "space_group": "P-6m2", "property": "electric field gradients and quadrupole couplings", "method": {"name": "r²SCAN", "program": "dft", "known_error": "In our tests on 74 crystals, none a known magnet or with a U, 83 quadrupole couplings lay typically 10% from the measured ones, but small ones can be far off, and in four salts with nearly degenerate d orbitals Fe's Mössbauer splittings were mostly 1.6 to 3 times too large."}, "notes": ["The gradients are for atoms at rest. Vzz is the tensor's principal value of largest size. A coupling is the size of eQVzz/h, for the isotope's tabulated quadrupole moment Q (Stone, IAEA, INDC(NDS)-0833, 2021). A site's number counts its element's sites in the structure's order.", "Spin–orbit coupling is left out, which can move the gradients at and beside W. In our tests it moved some heavy elements' by next to nothing, and Bi's in Bi₂Se₃ by over half.", "We haven't compared a gradient at W with measurement, so the known error doesn't cover it.", "The gradients are those of the magnetic state, whose order, uneven filling of the orbitals or slight distortion can give a site a gradient or an asymmetry that the structure's symmetry forbids. Where it makes a site's atoms differ, the largest is given. An NQR line leaves out the hyperfine field of that order, which would split it.", "The remaining notes are on the crystal's structure and ground state.", "r²SCAN can give a metal moments that are too large, or that the real one lacks, and can choose the wrong order."], "caution": "Some of these results are doubtful; see the notes after them.", "values": {"sites": {"W": {"Vzz_1e21_V_per_m2": -10.4, "asymmetry": 0.0}, "Mo": {"Vzz_1e21_V_per_m2": -3.0, "asymmetry": 0.0, "isotope": "95Mo", "quadrupole_coupling_size_MHz": 1.6, "highest_NQR_line_MHz": 0.479}, "Mn": {"Vzz_1e21_V_per_m2": -3.06, "asymmetry": 0.0, "Vzz_axis": "along c", "isotope": "55Mn", "quadrupole_coupling_size_MHz": 24.4, "highest_NQR_line_MHz": 7.32}, "P1": {"Vzz_1e21_V_per_m2": 0.02}, "P2": {"Vzz_1e21_V_per_m2": -0.12, "asymmetry": 0.0}}}, "structure": {"cell": {"a": 3.259, "c": 12.133}, "sites": [["W", "1a", 0, 0, 0], ["Mo", "1b", 0, 0, 0.5], ["Mn", "2g", 0, 0, 0.2507], ["P", "2h", "1/3", "2/3", 0.1304], ["P", "2i", "2/3", "1/3", 0.3697]], "relaxed_in": "r²SCAN", "starting_structure": "a calculated one from the Open Quantum Materials Database"}, "ground_state": {"method": "r²SCAN", "program": "dft", "energy_above_hull_meV_per_atom": 1, "magnetic_order": "antiferromagnetic"}, "notes_on_the_results": {"notes": ["By Löwdin's projections, Mn's d orbitals hold 5.85 electrons, and dxy + dx²−y² − (dxz + dyz)/2 − dz² is −0.07, with z along the axis of Vzz. These counts move charge from anions to cations, so they compare only between sites with like neighbours, and to about 0.03 electron. A positive imbalance makes Vzz more positive, but uneven p orbitals, which aren't counted, often outweigh it.", "At W, Mo, P1 and P2, a coarser mesh of k-points may change the gradient by up to a quarter, or by 0.04 × 10²¹ V/m² where it is small.", "At P1 the asymmetry comes out as 0.00. Only Vzz is given as a value, and it shows only that the gradient is near zero, since in a metal so small a one may be mostly the k-mesh's noise."]}, "run_times": {"this_property": ["r²SCAN single point with electric field gradients, 2 runs (8 atoms, spin-polarised): 43 s (2,178 k-points) and 72 s (4,375 k-points) on 16 vCPUs (AMD EPYC).", "r²SCAN single point (8 atoms, 900 k-points, spin-polarised): 31 s on 16 vCPUs (AMD EPYC).", "Together these used 39 vCPU-minutes."]}}